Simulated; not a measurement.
{"formula": "La2Au4GeSi3", "space_group": "P-4m2", "property": "band gap", "method": {"name": "HSE06, without phonons or spin–orbit coupling", "program": "dft", "known_error": "In our tests HSE06 closed several narrow gaps, of up to 0.3 eV, and an optical one of 0.75 eV. A zero can also be false where the real crystal has a lower symmetry."}, "values": {"band_gap_eV": 0.0, "band_gap_with_spin_orbit_eV": null}, "structure": {"cell": {"a": 4.44, "c": 10.182}, "sites": [["La", "2g", 0, 0.5, 0.2496], ["Au", "1a", 0, 0, 0], ["Au", "1b", 0.5, 0.5, 0], ["Au", "2g", 0, 0.5, 0.6291], ["Ge", "1c", 0.5, 0.5, 0.5], ["Si", "1d", 0, 0, 0.5], ["Si", "2g", 0, 0.5, 0.8706]], "relaxed_in": "r²SCAN", "starting_structure": "a calculated one from the Alexandria database"}, "ground_state": {"method": "r²SCAN", "program": "dft", "energy_above_hull_meV_per_atom": 20, "band_gap_eV": 0.0, "band_gap_with_spin_orbit_eV": 0.0, "magnetic_order": "none"}, "notes_on_the_results": {"notes": ["HSE06 with spin–orbit coupling wasn't run, since so plain a metal would have no gap with it either."]}, "run_times": {"this_property": ["HSE06 single point with band energies (10 atoms, 72 k-points, bands at 4 k-points): 36 s on 16 vCPUs (AMD EPYC)."]}}